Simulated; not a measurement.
{"formula": "CsK2CuO2", "space_group": "I4/mmm", "property": "spin–orbit splittings at the band edges", "method": {"name": "r²SCAN with spin–orbit coupling", "program": "dft", "known_error": "In our tests on 11 semiconductors with no atom heavier than tellurium, r²SCAN's split-off energies were typically 5% under the measured ones (in Carrier and Wei, arXiv:cond-mat/0403409), while its gaps are usually too narrow, and its spin splittings have had only one test against measurement (Sakano et al., arXiv:1205.3005)."}, "notes": ["The bands, and so the gap, were made self-consistent with spin–orbit coupling, with no atom moved.", "The crystal has an inversion, which with time reversal keeps every level twofold, so no band's spins are split.", "Coordinates of k are in the reciprocal axes of the conventional cell.", "The remaining notes are on the crystal's structure and ground state.", "r²SCAN binds monovalent Cu in oxides too weakly against divalent Cu and the metal, by about 0.1 eV for each Cu atom in our test against measurement. So it makes Cu₂O unstable against CuO and Cu, though the real one is stable.", "r²SCAN puts Cu's and Ag's filled d levels too high, so such a compound's gap is typically 0.8 to 1.5 eV too narrow, and can close."], "caution": "The crystal's structure or ground state is in some doubt; see the notes after the results.", "structure": {"cell": {"a": 5.274, "c": 9.666}, "sites": [["Cs", "2a", 0, 0, 0], ["K", "4d", 0, 0.5, 0.25], ["Cu", "2b", 0, 0, 0.5], ["O", "4e", 0, 0, 0.3155]], "relaxed_in": "r²SCAN", "starting_structure": "a calculated one, made by putting other elements into a structure from the Materials Project or the Crystallography Open Database and relaxing it with the learned potential PET-OMat"}, "values": {"r²SCAN_gap_without_the_coupling_eV": 1.83, "r²SCAN_gap_with_the_coupling_eV": 1.79, "valence_top_at": "zone-boundary point k = (0, 0, 1)", "conduction_bottom_at": "near k = (0.5, 0, 0)", "valence_spin_splitting_meV": 0, "valence_spin_splitting_coefficient_α_eV_Å": 0, "conduction_spin_splitting_meV": 0, "conduction_spin_splitting_coefficient_α_eV_Å": 0}, "ground_state": {"method": "r²SCAN", "program": "dft", "energy_above_hull_meV_per_atom": 14, "magnetic_order": "none"}, "notes_on_the_results": {"notes": ["Without the coupling, neither edge is a threefold level that lies clear of the other bands, so no split-off energy is given.", "The remaining notes are on the crystal's structure and ground state.", "The crystal's relaxation began in space group I4mm with 6 atoms in the primitive cell, and ended within 0.03 Å of the higher symmetry of space group I4/mmm.", "The crystal lies 14 meV per atom above another structure of this formula, one from our own calculations in space group Pnma."]}, "run_times": {"this_property": ["r²SCAN+SOC single point with band energies (6 atoms, 75 k-points, with a search for the band edges over many further k-points): 15 s on 16 vCPUs (Intel Xeon)."]}}